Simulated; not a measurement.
{"formula": "Rb2In7Bi", "space_group": "P-4m2", "property": "plasma frequency and Fermi velocity", "method": {"name": "r²SCAN", "program": "The DFT code and BoltzTraP2 26.3.1", "known_error": "In our tests on 28 metals, its plasma frequencies missed the measured ones by 13% in the median and were mostly too high, most of all in the magnets Fe and FeSn, at 1.7 and 2.6 times the measured."}, "notes": ["BoltzTraP2 interpolated the bands from 1085 irreducible k-points. The sums over the Fermi surface are at 300 K, without spin–orbit coupling. The plasma frequency is Drude's, unscreened. All electrons are taken to have one mean free path λ, which isn't calculated. Correlations that make electrons heavier are left out."], "structure": {"cell": {"a": 5.096, "c": 12.451}, "sites": [["Rb", "2g", 0, 0.5, 0.2488], ["In", "1a", 0, 0, 0], ["In", "1b", 0.5, 0.5, 0], ["In", "1c", 0.5, 0.5, 0.5], ["In", "2g", 0, 0.5, 0.6378], ["In", "2g", 0, 0.5, 0.8701], ["Bi", "1d", 0, 0, 0.5]], "relaxed_in": "r²SCAN", "starting_structure": "a calculated one from the Alexandria database"}, "values": {"plasma_frequency_eV": 3.6, "rms_fermi_velocity_1e5_m_per_s": 7.08, "resistivity_times_mean_free_path_1e-16_ohm_m2": 29.0, "lowest_plasma_frequency_eV": 1.58, "highest_plasma_frequency_eV": 4.27, "resistivity_times_mean_free_path_along_best_axis_1e-16_ohm_m2": 20.9, "resistivity_times_mean_free_path_along_worst_axis_1e-16_ohm_m2": 129}, "ground_state": {"method": "r²SCAN", "program": "dft", "energy_above_hull_meV_per_atom": 21, "magnetic_order": "none"}, "notes_on_the_results": {"notes": ["The plasma frequency is 4.27 eV in the ab plane and 1.58 along c, with a root mean square of 3.60. On their own k-mesh, these sums have 0.32 states per eV and atom at the Fermi level.", "The resistivity times λ is 20.9 × 10⁻¹⁶ Ω m² in the ab plane and 129 along c, with a harmonic mean of 29.0."]}, "run_times": {"this_property": ["r²SCAN single point with band energies (10 atoms, 128 k-points, bands at 40 k-points): 33 s on 4 vCPUs (Intel Xeon).", "r²SCAN single point with band energies, 8 runs (10 atoms, 128 k-points): from 13 s (bands at 75 k-points) to 1.8 min (bands at 440 k-points) on 16 vCPUs, summing to 6.5 min.", "BoltzTraP2, band interpolation and Boltzmann transport, 5 runs (10 atoms): from 4 s (6 bands, 40 irreducible k-points) to 10 s (6 bands, 1,085 irreducible k-points) on 4 vCPUs (AMD EPYC), summing to 29 s.", "Together these used 1.8 vCPU-hours."]}}